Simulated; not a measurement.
{"conductor": "NiAl (CsCl type)", "grain_boundary": "asymmetric 52.2° boundary (3 -4 0)/(2 -11 10) (Σ75)", "guest": "N", "series": ["3.25 guests per nm² at the asymmetric 52.2° boundary (3 -4 0)/(2 -11 10) (Σ75) of NiAl (CsCl type)"], "method_of_the_energies": "Plane-wave PAW DFT in our DFT code, at 0 K, without vibrations or spin–orbit coupling. The periodic cell has 314 atoms, and two boundaries about 15 Å apart, which an inversion makes alike. r²SCAN relaxed its atoms (to 0.015 eV/Å, on a coarser mesh, and without the program's test for saddles) and its third vector. The energies are single points on a mesh of 18 k-points in the whole zone, in a single layer along the normal, with a Gaussian smearing of 0.15 eV extrapolated to none, and with the search for lower electronic states on. Those in PBEsol and RPBE are on r²SCAN's structures, scaled evenly to each method's own bulk volume. The plane waves fade out smoothly around 540 eV in r²SCAN, 510 eV in PBEsol and 510 eV in RPBE. The segregation energy is the mean cost of moving a guest to the boundary from the perfect crystal, so a negative one favours the boundary. In the perfect crystal the guest is taken as an added atom, and has the lowest of 1 form that r²SCAN relaxed, in holes that a learned potential proposed. That cell is fixed, and has 144 sites and 84 k-points. Any of the host's formula units that are gained or lost count at the bulk's energy. The clean boundary has the same cutoffs and k-points.", "method_of_the_resistance": "Landauer transmission at zero bias between two semi-infinite perfect crystals, from plane-wave PAW DFT in our DFT code, in r²SCAN, PBEsol and LAK (the meta-GGA of Lebeda, Aschebrock and Kümmel), all on one structure. The junction's potential comes from a slab of 472 atoms, with about 15 Å or more of each crystal, k-points that span 38 Å or more, a Gaussian smearing of 0.1 eV and no search for lower electronic states. Each crystal's potential comes from a bulk run of its own. The plane waves fade out smoothly around 540 eV in r²SCAN, 510 eV in PBEsol and 570 eV in LAK. The conductance per area, G, is averaged over the electrons' energies at 300 K, with the atoms at rest, and is summed over 50 inequivalent k-points in r²SCAN, on a fixed mesh of 12×8. With G₁ and G₂ the perfect crystals' ballistic conductances, the specific resistance is 1/G − (1/G₁ + 1/G₂)/2, a formula that takes the arriving electrons' directions to be randomised. 1 fΩ m² is 10⁻¹⁵ Ω m². The junction is one boundary of the periodic cell, cut midway to the next on each side, and not relaxed again. The program's second, refined self-consistent run was left out.", "structure_found_by": "The clean boundary is the lowest that r²SCAN relaxed after a search on learned potentials. Each of its repeats was given 4 guests. 4 independent searches, and one more from their best, made 9,221 trials on the learned NEP89 and PET-MAD-XS, many with annealing, that varied the guests' places and the host's atoms. The learned PET-MAD ranked the best, and another learned potential annealed the lowest again. r²SCAN relaxed 24 candidates, and this is the lowest that ended soundly, as the relaxation's mesh ranked them. No larger repeat was tried, and the search kept the boundary to a layer about 10 Å thick. The host could rebuild, so the added resistance includes any change of the host's own form, and the segregation energy any gain that the clean boundary's search had missed.", "tests": "For three lone O and C atoms at such boundaries in Ru and Cu, finer meshes at the boundary changed the segregation energy by at most 0.025 eV (2.5%). A finer sum over k-points, with 15 Å of each crystal in place of 11, changed the added resistance by at most 3% of itself. Thicker grains weren't tested with a guest. Without one, grains about 1.7 times as thick changed the resistance by 7% in MoSi2, by 4% in Cu and by under 2% in seven other conductors. On 15 ordered grain boundaries in 11 conductors, 25 Å of each crystal in the slab changed the resistance by at most 0.5%. As a second code, SIESTA with TBtrans repeated 21 of our smaller general boundaries and faults in PBEsol, on the same structures and by the same formula. Of those, 9 had guests, and all were drawn at random. Our DFT code's whole resistance differed from SIESTA's by a median 0.9%, and by at most 19%.", "lab_check": "We found no usable measurement of what a known amount of an impurity adds to a boundary's resistance. On elemental metals' clean boundaries this method missed its lab check, as in earlier studies, since real polycrystals resisted up to several times as much. These energies haven't been compared with measurements.", "geometry": {"chosen": "At random, from the boundaries with unlike planes on the two sides that fit a small periodic cell, are turned by over 15° and lie over 10° from a symmetric one, leaving out those near Σ3 to Σ11. It stands for a general boundary, but isn't a draw from a real film's.", "lower grain": {"plane": "(3 -4 0)", "along_x": "[0 0 -1]"}, "upper grain": {"plane": "(2 -11 10)", "along_x": "[-1 -2 -2]"}, "disorientation_deg": 52.2, "that_smallest_equivalent_rotation's_axis_from_the_boundary's_normal_deg": 90, "sigma": 75, "largest_strain_of_either_grain_in_the_plane_percent": 0.0, "r²SCAN_lattice_constants_A": [2.864, 2.864, 2.864]}, "doubts": ["The added resistance includes any change of the host's own form, which wasn't told apart from the guests' effect.", "Some of these results are doubtful; see the notes after them."], "guests_per_nm2": 3.25, "segregation_energy_eV": {"r²SCAN": -1.88, "PBEsol": -1.59, "RPBE": -1.65}, "resistance": {"r²SCAN": {"specific_resistance_fOhm_m2": 1.0, "conductance_per_fOhm_m2": 0.5065, "perfect_crystal's_ballistic_conductance_per_fOhm_m2": {"lower grain": 1.03, "upper grain": 1.04}, "percent_of_channels_reflected": {"lower grain": 50.6, "upper grain": 51.1}, "percent_that_must_reflect_for_want_of_a_channel_at_the_same_wavevector_of_this_cell": {"lower grain": 4.0, "upper grain": 4.0}, "change_in_the_resistance_on_every_other_k_point_percent": 0.2}, "PBEsol": {"specific_resistance_fOhm_m2": 0.953, "conductance_per_fOhm_m2": 0.5208, "perfect_crystal's_ballistic_conductance_per_fOhm_m2": {"lower grain": 1.03, "upper grain": 1.04}, "percent_of_channels_reflected": {"lower grain": 49.4, "upper grain": 49.8}, "percent_that_must_reflect_for_want_of_a_channel_at_the_same_wavevector_of_this_cell": {"lower grain": 3.0, "upper grain": 4.0}, "change_in_the_resistance_on_every_other_k_point_percent": 0.1}, "LAK": {"specific_resistance_fOhm_m2": 1.07, "conductance_per_fOhm_m2": 0.4888, "perfect_crystal's_ballistic_conductance_per_fOhm_m2": {"lower grain": 1.02, "upper grain": 1.04}, "percent_of_channels_reflected": {"lower grain": 52.3, "upper grain": 52.8}, "percent_that_must_reflect_for_want_of_a_channel_at_the_same_wavevector_of_this_cell": {"lower grain": 4.0, "upper grain": 5.0}, "change_in_the_resistance_on_every_other_k_point_percent": 0.6}}, "its_range_across_methods_as_percent_of_their_mean": 12.1, "resistivity_that_one_such_boundary_across_a_line_every_10_nm_would_add_uOhm_cm": {"r²SCAN": 10.0, "PBEsol": 9.53, "LAK": 10.7}, "the_clean_boundary": {"r²SCAN_energy_J_m2": 1.31, "specific_resistance_fOhm_m2": {"r²SCAN": 0.723, "PBEsol": 0.689, "LAK": 0.778}}, "added_resistance": {"fOhm_m2": {"r²SCAN": 0.281, "PBEsol": 0.264, "LAK": 0.297}, "as_percent_of_the_clean": {"r²SCAN": 38.9, "PBEsol": 38.3, "LAK": 38.1}, "agreement": "Every method has the resistance rise.", "fOhm_m2_on_every_other_k_point": {"r²SCAN": 0.28, "PBEsol": 0.263, "LAK": 0.298}}, "the_boundary": {"about": "In r²SCAN, against the perfect crystal with as many atoms. An atom is disturbed if its dozen or so nearest neighbours lie, as a root mean square, over 0.25 Å from their places on either side, where one of the wrong element counts as missing. Those counts, the distances and the holes are of the host's atoms alone. A guest's neighbours reach to 1.25 times its shortest bond to another element, allowing for the atoms' sizes.", "guests": [{"height_over_the_boundary's_plane_A": -0.1, "neighbours_A": [["Al", 1.86], ["Al", 1.91], ["Al", 1.94], ["Ni", 1.99], ["Al", 2.0]], "Voronoi_volume_A3": 9.8}, {"height_over_the_boundary's_plane_A": 0.0, "neighbours_A": [["Al", 1.92], ["Al", 1.92], ["Al", 2.01], ["Al", 2.06], ["Ni", 2.18]], "Voronoi_volume_A3": 10.8}, {"height_over_the_boundary's_plane_A": -0.6, "neighbours_A": [["Al", 1.91], ["Al", 1.92], ["Al", 1.95], ["Ni", 2.02], ["Al", 2.12]], "Voronoi_volume_A3": 10.1}, {"height_over_the_boundary's_plane_A": -0.4, "neighbours_A": [["Al", 1.9], ["Al", 1.9], ["Al", 1.95], ["Al", 1.98], ["Ni", 2.11]], "Voronoi_volume_A3": 10.1}], "the_guest_in_the_bulk": {"sort": "an added atom", "neighbours_A": [["Ni", 1.84], ["Ni", 1.84], ["Al", 1.98], ["Al", 1.98], ["Al", 1.98], ["Al", 1.98]], "Voronoi_volume_A3": 7.2}, "host's_atoms_gained_by_each_repeat": -2, "with_the_guests": {"repeat's_area_A2": 123.0, "excess_volume_A3_per_A2": 0.62, "disturbed_atoms_per_nm2": 49.6, "thickness_of_their_layer_A": 7.0, "change_in_pairs_within_2.67_A_per_nm2": {"Al–Al": 2.4, "Al–Ni": -45.5, "Ni–Ni": 18.7}, "shortest_distances_A": {"Al–Al": {"here": 2.54, "in_the_bulk": 2.86}, "Al–Ni": {"here": 2.24, "in_the_bulk": 2.48}, "Ni–Ni": {"here": 2.18, "in_the_bulk": 2.86}}, "roomiest_hole's_distance_to_its_atoms_A": {"here": 2.28, "in_the_bulk": 1.6}}, "clean": {"repeat's_area_A2": 123.0, "excess_volume_A3_per_A2": 0.29, "disturbed_atoms_per_nm2": 44.7, "thickness_of_their_layer_A": 6.8, "change_in_pairs_within_2.67_A_per_nm2": {"Al–Al": 7.3, "Al–Ni": -33.3, "Ni–Ni": 17.1}, "shortest_distances_A": {"Al–Al": {"here": 2.61, "in_the_bulk": 2.86}, "Al–Ni": {"here": 2.27, "in_the_bulk": 2.48}, "Ni–Ni": {"here": 2.38, "in_the_bulk": 2.86}}, "roomiest_hole's_distance_to_its_atoms_A": {"here": 2.08, "in_the_bulk": 1.6}}}, "structure": {"repeat_in_the_plane_A": [[8.5913, 0.0, 0.0], [-2.8638, 14.3188, 0.0]], "lower_crystal": {"fills_the_heights_below_A": -0.143, "vectors_A": [[-2.8638, 0.0, 0.0], [0.0, -14.3188, 0.0], [0.0, -4.0093, 0.5728]], "atoms_A": [["Ni", 1.432, -2.005, 0.286], ["Al", 0.0, 0.0, 0.0]]}, "atoms_between_A": [["Al", 5.728, -0.003, -0.021], ["Al", 0.0, 0.0, 0.0], ["Al", 2.864, 0.003, 0.021], ["Ni", 1.417, 12.3, 0.081], ["Ni", 4.304, 12.312, 0.11], ["Ni", -1.426, 12.299, 0.127], ["Al", -0.006, 10.293, 0.37], ["Al", 2.882, 10.298, 0.381], ["Al", 5.715, 10.29, 0.419], ["Ni", 1.462, 8.289, 0.77], ["Ni", -1.42, 8.262, 0.79], ["Ni", 4.26, 8.257, 0.828], ["Al", 0.032, 6.301, 1.143], ["Al", 5.718, 6.285, 1.222], ["Al", 2.855, 6.281, 1.226], ["Ni", 7.233, 4.319, 1.624], ["Ni", 4.274, 4.305, 1.639], ["Ni", 1.388, 4.306, 1.674], ["Al", -0.011, 2.287, 1.875], ["Al", 2.852, 2.305, 1.882], ["Al", 5.726, 2.315, 1.89], ["Ni", 4.323, 0.311, 2.089], ["Al", 2.847, 12.569, 2.098], ["Ni", 7.114, 0.295, 2.101], ["Ni", 1.414, 0.312, 2.106], ["Al", 5.725, 12.59, 2.153], ["Al", -0.018, 12.601, 2.169], ["Ni", 1.412, 10.581, 2.342], ["Ni", -1.396, 10.537, 2.373], ["Ni", 4.279, 10.526, 2.401], ["Al", 0.06, 8.601, 2.721], ["Al", 5.738, 8.541, 2.761], ["Al", 2.851, 8.556, 2.809], ["Ni", -1.321, 6.625, 3.094], ["Ni", 1.379, 6.598, 3.143], ["Ni", 4.264, 6.585, 3.24], ["Al", 5.857, 4.654, 3.544], ["Al", 2.792, 4.611, 3.612], ["Al", 0.001, 4.594, 3.779], ["Ni", 7.139, 2.533, 3.866], ["Ni", 4.281, 2.644, 3.924], ["Ni", 1.407, 2.562, 3.931], ["Ni", 4.217, 12.81, 4.077], ["Al", 2.874, 0.623, 4.088], ["Ni", 1.451, 12.863, 4.095], ["Al", -0.069, 0.585, 4.126], ["Ni", -1.462, 12.991, 4.201], ["Al", 5.719, 0.561, 4.245], ["Al", 5.764, 10.901, 4.291], ["Al", 2.78, 10.825, 4.327], ["Al", 0.0, 10.863, 4.392], ["Ni", -1.34, 8.854, 4.583], ["Ni", 4.356, 8.973, 4.659], ["Ni", 1.412, 8.799, 4.758], ["Ni", 4.403, 4.942, 5.23], ["Al", -0.277, 6.717, 5.295], ["Al", 3.195, 6.999, 5.522], ["N", -0.079, 4.898, 5.88], ["Al", -0.085, 2.989, 5.929], ["Al", 5.611, 2.915, 5.986], ["Ni", 4.202, 11.092, 6.121], ["Al", 2.758, 2.898, 6.132], ["Ni", 4.199, 1.005, 6.138], ["N", 1.416, 7.202, 6.142], ["Al", 0.178, 13.234, 6.144], ["Ni", 1.345, 0.823, 6.152], ["Ni", -1.515, 11.495, 6.165], ["Al", 5.363, 13.172, 6.181], ["Ni", 2.816, 13.263, 6.221], ["Ni", 1.453, 11.194, 6.227], ["Ni", 7.154, 1.077, 6.323], ["N", 4.497, 8.106, 6.448], ["N", -1.313, 7.804, 6.498], ["Al", 6.095, 9.31, 6.543], ["Ni", 6.808, 4.625, 6.929], ["Al", 5.63, 6.657, 6.963], ["Al", 1.4, 5.432, 7.034], ["Ni", 3.79, 4.749, 7.314], ["Al", 0.412, 8.096, 7.487], ["Al", 3.885, 9.235, 7.798], ["Al", -0.453, 10.716, 8.038], ["Ni", 5.653, 11.193, 8.131], ["Al", 3.275, 11.93, 8.148], ["Ni", 1.752, 10.006, 8.176], ["Al", 5.315, 0.387, 8.225], ["Al", -1.487, 13.275, 8.252], ["Ni", 0.989, 12.68, 8.318], ["Ni", 2.85, 0.921, 8.364], ["Ni", 4.739, 13.935, 8.376], ["Al", 0.446, 1.663, 8.38], ["Ni", 6.683, 2.463, 8.536], ["Al", 4.28, 2.942, 8.701], ["Ni", 1.905, 3.735, 8.789], ["Al", -0.517, 4.391, 8.975], ["Ni", 5.604, 5.106, 9.049], ["Al", 3.244, 5.781, 9.281], ["Ni", 0.85, 6.35, 9.37], ["Al", 7.109, 6.997, 9.435], ["Ni", 4.754, 7.65, 9.622], ["Al", 2.327, 8.297, 9.711], ["Ni", -0.017, 8.977, 9.772], ["Al", 6.177, 9.623, 9.808], ["Ni", 3.792, 10.313, 9.959], ["Ni", -1.037, 11.698, 10.143], ["Al", 1.379, 11.09, 10.163], ["Al", 5.183, 12.375, 10.2], ["Ni", 2.818, 13.114, 10.265], ["Al", 0.407, 13.745, 10.353], ["Ni", 0.888, 0.104, 10.361], ["Al", 7.115, 0.79, 10.452], ["Ni", 4.737, 1.397, 10.514], ["Al", 2.354, 2.055, 10.601], ["Ni", 0.005, 2.727, 10.688], ["Al", 6.178, 3.392, 10.821], ["Ni", 3.791, 4.041, 10.939], ["Al", 1.399, 4.701, 11.098], ["Ni", -0.989, 5.369, 11.216], ["Al", 5.218, 6.026, 11.337], ["Ni", 2.809, 6.706, 11.465], ["Al", 0.428, 7.375, 11.572], ["Ni", 6.653, 8.058, 11.626], ["Al", 4.257, 8.719, 11.753], ["Ni", 1.858, 9.395, 11.85], ["Al", -0.537, 10.076, 11.938], ["Ni", 5.662, 10.745, 11.996], ["Al", 3.281, 11.437, 12.103], ["Ni", 0.864, 12.129, 12.235], ["Al", -1.516, 12.785, 12.269], ["Ni", 4.683, 13.458, 12.34], ["Al", 2.314, 14.122, 12.436], ["Ni", 2.792, 0.464, 12.522], ["Al", 0.416, 1.122, 12.59], ["Ni", 6.623, 1.777, 12.704], ["Al", 4.254, 2.44, 12.776], ["Ni", 1.876, 3.083, 12.88], ["Al", -0.505, 3.752, 12.99], ["Ni", 5.717, 4.413, 13.092], ["Al", 3.311, 5.082, 13.216], ["Ni", 0.93, 5.75, 13.334], ["Al", 7.119, 6.429, 13.426], ["Ni", 4.729, 7.098, 13.522], ["Al", 2.338, 7.769, 13.642], ["Ni", -0.062, 8.446, 13.737], ["Al", 6.15, 9.118, 13.813], ["Ni", 3.754, 9.788, 13.904], ["Al", 1.372, 10.46, 14.006], ["Ni", -1.018, 11.139, 14.106], ["Al", 5.189, 11.799, 14.169], ["Ni", 2.792, 12.473, 14.271], ["Al", 0.407, 13.157, 14.374], ["Ni", -1.988, 13.81, 14.449], ["Al", 7.099, 0.16, 14.531], ["Ni", 4.716, 0.831, 14.639], ["Al", 2.328, 1.495, 14.724], ["Ni", -0.056, 2.155, 14.827], ["Al", 6.156, 2.831, 14.914], ["Ni", 3.77, 3.493, 15.011], ["Al", 1.384, 4.156, 15.124], ["Ni", 7.588, 4.828, 15.224]], "upper_crystal": {"fills_the_heights_above_A": 15.272, "vectors_A": [[-8.5913, 0.0, 0.0], [2.8638, -14.3188, 0.0], [3.8184, 1.3364, 0.1909]], "atoms_A": [["Ni", -1.004, 4.828, 15.224], ["Al", -3.39, 5.496, 15.319]]}}, "notes_on_the_results": {"doubts": ["Atoms in the middle between the two boundaries lie up to 0.2 Å from the crystal's sites, so the junction is strained where it meets the perfect crystals, and a longer cell may give other values.", "In r²SCAN, PBEsol and LAK: a crystal's potential in the slab strays from its bulk's by over 0.15 eV somewhere, so the slab may be too short."]}, "run_times": ["search for the boundary's low forms, on the learned potentials NEP89, PET-MAD-XS and PET-MAD, 5 runs: 7,960 to 8,016 s each on 32 vCPUs (AMD EPYC, Intel Xeon).", "anneals by molecular dynamics, and relaxations with a learned potential, and not DFT, 3 runs (314 to 322 atoms): 752 to 801 s each on one shared H100.", "r²SCAN relaxation of a form of the boundary, in our DFT code, 24 runs (314 to 322 atoms): 15 to 34 s each on one H100.", "r²SCAN single points of the grains' perfect crystals, in our DFT code, 2 runs (2 atoms): 10 to 21 s each on one H200.", "r²SCAN relaxation of the clean boundary, in our DFT code (310 atoms): 15 s on one H200.", "relaxations of the guest in the perfect crystal's holes, on the learned potential PET-MAD (145 atoms): 77 s on 32 vCPUs (AMD EPYC).", "r²SCAN relaxation of the guest in the perfect crystal, in our DFT code (145 atoms): 193 s on 16 vCPUs (Intel Xeon 6975P-C).", "r²SCAN single point of the perfect supercell, in our DFT code, 2 runs (144 atoms): 7 to 56 s each on one H200.", "r²SCAN single point of the guest in the perfect crystal, in our DFT code (145 atoms): 71 s on one H100.", "PBEsol relaxation of the bulk, in our DFT code (2 atoms): 6 s on 16 vCPUs (AMD EPYC).", "PBEsol single point of the guest in the perfect crystal, in our DFT code (145 atoms): 52 s on one H100.", "PBEsol single point of the perfect supercell, in our DFT code (144 atoms): 54 s on one H200.", "RPBE relaxation of the bulk, in our DFT code (2 atoms): 6 s on 16 vCPUs (AMD EPYC).", "RPBE single point of the guest in the perfect crystal, in our DFT code (145 atoms): 45 s on one H100.", "RPBE single point of the perfect supercell, in our DFT code (144 atoms): 29 s on one H200.", "r²SCAN single point of the bicrystal with its guests, in our DFT code (314 atoms): 95 s on one H100.", "PBEsol single point of the bicrystal with its guests, in our DFT code (314 atoms): 37 s on one H100.", "PBEsol single points of the grains' perfect crystals, in our DFT code (2 atoms): 18 s on one H200.", "RPBE single point of the bicrystal with its guests, in our DFT code (314 atoms): 39 s on one H100.", "RPBE single points of the grains' perfect crystals, in our DFT code (2 atoms): 11 s on one H200.", "r²SCAN single point of the bicrystal, in our DFT code (310 atoms): 71 s on one H200.", "PBEsol single point of the bicrystal, in our DFT code (310 atoms): 29 s on one H200.", "RPBE single point of the bicrystal, in our DFT code (310 atoms): 30 s on one H200.", "r²SCAN transmission in our DFT code (472 atoms): 677 s on one H100.", "PBEsol transmission in our DFT code (472 atoms): 289 s on one H100.", "LAK transmission in our DFT code (472 atoms): 765 s on one H100.", "r²SCAN transmission in our DFT code (470 atoms): 350 s on one H200.", "PBEsol transmission in our DFT code (470 atoms): 267 s on one H200.", "LAK transmission in our DFT code (470 atoms): 378 s on one H200.", "r²SCAN relaxation of the boundary with its guests taken out again, in our DFT code (306 atoms): 54 s on one H100."]}